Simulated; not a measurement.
{"formula": "Mg2NiCuGe2", "space_group": "Ibam", "property": "electric field gradients and quadrupole couplings", "method": {"name": "r²SCAN", "program": "our DFT code", "known_error": "In our tests on 74 crystals, 83 quadrupole couplings of various elements lay typically 10% from the measured ones, and within 25% four times in five, though small ones can be far off."}, "notes": ["The gradients are for atoms at rest. Vzz is the tensor's principal value of largest size. A coupling is the size of eQVzz/h, for the isotope's tabulated quadrupole moment Q (Stone, IAEA, INDC(NDS)-0833, 2021).", "The gradient at Ni is less sure than the known error says. In our repeats of gradients over 0.3 × 10²¹ V/m² that passed our other checks, our DFT code's and VASP's sizes differed by over a quarter at 17 of 48 sites of Ni and 12 of 44 of Ir, against 4% of all others."], "caution": "Some of these results are doubtful; see the notes after them.", "structure": {"cell": {"a": 5.583, "b": 12.309, "c": 5.576}, "sites": [["Mg", "8j", 0.2463, 0.3402, 0], ["Ni", "4a", 0, 0, 0.25], ["Cu", "4b", 0.5, 0, 0.25], ["Ge", "8j", 0.2379, 0.1172, 0]], "relaxed_in": "r²SCAN", "starting_structure": "a calculated one from the Alexandria database"}, "values": {"sites": {"Mg": {"Vzz_1e21_V_per_m2": -0.91, "asymmetry": 0.02, "isotope": "25Mg", "quadrupole_coupling_size_MHz": 4.36, "highest_NQR_line_MHz": 1.31}, "Ni": {"Vzz_1e21_V_per_m2": 0.67, "asymmetry": 0.85, "isotope": "61Ni", "quadrupole_coupling_size_MHz": 2.61, "highest_NQR_line_MHz": 1.45}, "Cu": {"Vzz_1e21_V_per_m2": -1.08, "asymmetry": 0.74, "Vzz_axis": "along a", "isotope": "63Cu", "quadrupole_coupling_size_MHz": 5.77, "highest_NQR_line_MHz": 3.14}, "Ge": {"Vzz_1e21_V_per_m2": -3.23, "asymmetry": 0.22, "isotope": "73Ge", "quadrupole_coupling_size_MHz": 15.3, "highest_NQR_line_MHz": 2.54}}}, "ground_state": {"method": "r²SCAN", "program": "our DFT code", "energy_above_hull_meV_per_atom": 21, "magnetic_order": "none"}, "notes_on_the_results": {"notes": ["By Löwdin's projections, Cu's d orbitals hold 9.74 electrons, and dxy + dx²−y² − (dxz + dyz)/2 − dz² is 0.00, with z along the axis of Vzz. These counts move charge from anions to cations, so they compare only between sites with like neighbours, and to about 0.03 electron. A positive imbalance makes Vzz more positive, but uneven p orbitals, which aren't counted, often outweigh it.", "At Mg, Ni and Ge, a coarser mesh of k-points may change the gradient by up to a quarter, or by 0.04 × 10²¹ V/m² where it is small.", "Where the asymmetry is near 1, Vzz's sign and axis say little."]}, "run_times": {"this_property": ["Our DFT code, r²SCAN single point with electric field gradients, 2 runs (12 atoms): 15 s (480 k-points) and 16 s (972 k-points) on 16 vCPUs (AMD EPYC).", "Our DFT code, r²SCAN single point (12 atoms, 480 k-points): 18 s on 16 vCPUs (AMD EPYC).", "Together these used 13 vCPU-minutes."]}}